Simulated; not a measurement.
{"formula": "MnCu5Au4", "space_group": "C2/m", "property": "altermagnetism and spin splitting", "method": {"name": "r²SCAN", "program": "dft", "known_error": "Its classing of a given order agreed with a second analysis for all 137 antiferromagnets in our tests, so it is as sure as the calculated order and structure."}, "notes": ["The values leave out spin–orbit coupling.", "The remaining notes are on the crystal's structure and ground state.", "r²SCAN can give a metal moments that are too large, or that the real one lacks, and can choose the wrong order."], "values": {"is_altermagnet": false, "largest_spin_moment_within_a_sphere_μB": 4.14}, "structure": {"cell": {"a": 13.995, "b": 3.92, "c": 5.412, "beta": 105.06}, "sites": [["Mn", "2a", 0, 0, 0], ["Cu", "2c", 0, 0, 0.5], ["Cu", "4i", 0.1968, 0, 0.6068], ["Cu", "4i", 0.4013, 0, 0.1971], ["Au", "4i", 0.2006, 0, 0.1076], ["Au", "4i", 0.4033, 0, 0.6809]], "relaxed_in": "r²SCAN", "starting_structure": "a calculated one from the Alexandria database"}, "ground_state": {"method": "r²SCAN", "program": "dft", "energy_above_hull_meV_per_atom": 38, "magnetic_order": "antiferromagnetic"}, "notes_on_the_results": {"notes": ["In the calculated order, spins are parallel out to 3.92 Å, and opposed in all of the Mn–Mn pairs at 5.41 Å and in all at 6.68 Å. The real crystal's pattern can be another.", "It isn't an altermagnet, since a translation takes one spin's atoms to the other's, which makes the two spins' bands the same at every k-point. None of the orders that were searched is one."]}}